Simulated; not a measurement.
{"material": "amorphous Si₀.₅Zr₀.₅O₁.₇₁N₀.₁₉ on 4H-SiC", "family": "amorphous insulators on GaN and silicon carbide", "design": {"channel": "4H-SiC", "host": "Zr", "guest": "Si", "share": 0.5, "nitrogen": 0.1}, "what": "one cell of amorphous Si₀.₅Zr₀.₅O₁.₇₁N₀.₁₉", "formula": "Zr19N8O64Si19", "method": "Quenched from the melt with the learned potential PET-MAD, which also gave the vibrations, and relaxed with its cell in r²SCAN (our DFT code). The gap with vibrations is from one snapshot, so its difference from the gap at rest is noisy. A gap is at Γ. It passes over one filled level for every 20 anions, and up to as many empty ones that are spread over fewer than ten atoms. The optical permittivity is from r²SCAN in VASP.", "check_against_measurements": {"summary": "Barriers for holes were compared with 18 photoemission values from three groups, mostly of simple oxides on GaN. A change of insulator within one group's values was 0.63 eV off, against 1.03 eV for predicting no change, but among the metal oxides alone it was hardly better than predicting no change. Barriers for electrons failed the same check (1.6 eV off, no better than no change), and oxynitrides, the interface's own dipole and the other properties are unchecked.", "properties": {"barrier for holes": {"bar": "missed, with an error in a change of 0.63 eV, where 0.5 was allowed and predicting no change gives 1.03", "least_change_taken_as_resolved": "0.65 eV"}}, "failed": {"barrier for electrons": "an error in a change of 1.63 eV, against a bar of 0.50 and 1.60 for predicting no change"}}, "known_limit": "Against 12 measured cases on GaN and SiC, ten of this method's conduction edges were within about 0.8 eV, as often high as low. MgO's was about 3 eV too low, and that of an oxide of Al and Ti 1.5 eV too high. So a change in the barrier for electrons between insulators was no better than predicting none.", "caveats": ["By our own rule, a cell is partly crystallised if its cations' strongest Bragg peak is over half a perfect crystal's. Glassy ones have 0.15 to 0.4 of it, and some lie between.", "The hybrid's gaps of these glasses can miss those of real films by about 2 eV either way. Silica's is 9.9 eV against a measured 8.9 (Afanas'ev and Stesmans, 2000), and MgO's barriers on GaN are 2.3 eV for holes and 0.1 for electrons, against a measured 1.2 and 2.8 (Supardan and colleagues, 2019)."], "quench_ps": 13.8, "partly_crystallised": false, "density_g_cm3": 3.746, "optical_permittivity_zz": 3.507, "gap_ev": {"r2scan": 3.908, "hse06": 4.88, "dielectric_dependent_pbe0": 5.96, "dielectric_dependent_pbe0_with_vibrations": 5.762}, "cations": {"Si": {"anions_around": 4.0, "median_bond_angstrom": 1.632}, "Zr": {"anions_around": 6.105, "median_bond_angstrom": 2.123}}, "largest_force_left_ev_angstrom": 0.045, "structure_from_learned_potential": {"lattice_angstrom": [[11.511, 0.0, 0.0], [0.0, 11.511, 0.0], [0.0, 0.0, 11.511]], "sites_fractional": [["Si", 0.3971, 0.0292, 0.3779], ["O", 0.3091, 0.5416, 0.4418], ["O", 0.7094, 0.2426, 0.1518], ["Si", 0.7216, 0.5344, 0.5543], ["O", 0.2287, 0.1501, 0.2168], ["O", 0.8787, 0.2944, 0.2821], ["O", 0.2153, 0.024, 0.9755], ["Zr", 0.294, 0.4133, 0.5529], ["O", 0.2738, 0.9563, 0.3431], ["O", 0.0181, 0.0405, 0.2373], ["O", 0.6086, 0.9195, 0.0815], ["O", 0.1206, 0.3685, 0.2768], ["O", 0.3928, 0.1609, 0.7335], ["O", 0.0629, 0.1864, 0.8567], ["Zr", 0.9362, 0.9817, 0.3886], ["Si", 0.0979, 0.1856, 0.5563], ["O", 0.2321, 0.3167, 0.8423], ["O", 0.4922, 0.9559, 0.8862], ["Si", 0.5701, 0.6577, 0.713], ["Zr", 0.5011, 0.7986, 0.4937], ["O", 0.9262, 0.6982, 0.8019], ["Si", 0.5881, 0.0068, 0.9773], ["Zr", 0.7568, 0.4112, 0.8055], ["O", 0.1394, 0.443, 0.6616], ["Zr", 0.5265, 0.8239, 0.1966], ["O", 0.5023, 0.3479, 0.2779], ["O", 0.5476, 0.1354, 0.023], ["O", 0.032, 0.6519, 0.5394], ["O", 0.7978, 0.0553, 0.3012], ["Zr", 0.9671, 0.4639, 0.2623], ["Zr", 0.8937, 0.1495, 0.177], ["O", 0.9628, 0.4457, 0.4358], ["O", 0.3521, 0.5422, 0.2172], ["O", 0.3819, 0.169, 0.3788], ["Si", 0.9898, 0.7637, 0.1817], ["Si", 0.8083, 0.7715, 0.7888], ["N", 0.5809, 0.5474, 0.6144], ["Zr", 0.397, 0.4128, 0.1199], ["O", 0.3181, 0.7232, 0.8946], ["N", 0.8199, 0.491, 0.655], ["O", 0.9879, 0.4534, 0.0722], ["Zr", 0.3335, 0.8907, 0.9352], ["Si", 0.5691, 0.396, 0.5932], ["O", 0.6198, 0.3428, 0.7116], ["O", 0.6562, 0.8736, 0.5525], ["Si", 0.486, 0.263, 0.3934], ["Si", 0.4172, 0.6371, 0.94], ["Zr", 0.235, 0.1254, 0.8057], ["Zr", 0.4627, 0.0166, 0.6925], ["O", 0.3201, 0.8019, 0.5065], ["Si", 0.2157, 0.4493, 0.7856], ["N", 0.1205, 0.5076, 0.883], ["O", 0.3044, 0.9597, 0.7731], ["Zr", 0.9605, 0.5849, 0.9366], ["Zr", 0.6517, 0.0067, 0.4032], ["Si", 0.0015, 0.7299, 0.4297], ["O", 0.6787, 0.4077, 0.4868], ["Zr", 0.673, 0.6631, 0.994], ["O", 0.7806, 0.4979, 0.2625], ["N", 0.4578, 0.3369, 0.5203], ["O", 0.1906, 0.2791, 0.5091], ["O", 0.4889, 0.7618, 0.6672], ["O", 0.674, 0.6968, 0.1643], ["O", 0.5485, 0.3664, 0.0413], ["O", 0.7516, 0.7905, 0.9178], ["O", 0.851, 0.1479, 0.7758], ["N", 0.6381, 0.8389, 0.3397], ["O", 0.2392, 0.7203, 0.3123], ["O", 0.6357, 0.0437, 0.6887], ["O", 0.9582, 0.697, 0.0625], ["O", 0.8746, 0.1143, 0.0097], ["O", 0.9949, 0.2583, 0.6326], ["Zr", 0.1941, 0.9899, 0.1541], ["O", 0.4915, 0.9943, 0.2783], ["O", 0.1569, 0.1067, 0.657], ["Zr", 0.7134, 0.3465, 0.3033], ["O", 0.0944, 0.8443, 0.4238], ["O", 0.0475, 0.2321, 0.1092], ["O", 0.7154, 0.2532, 0.9239], ["O", 0.1048, 0.8411, 0.1581], ["O", 0.4915, 0.7027, 0.0427], ["O", 0.7479, 0.6316, 0.461], ["O", 0.8217, 0.8941, 0.7193], ["O", 0.7043, 0.7002, 0.7224], ["O", 0.3478, 0.8969, 0.1134], ["O", 0.881, 0.8433, 0.2254], ["O", 0.3365, 0.4774, 0.7161], ["O", 0.4576, 0.7015, 0.3395], ["Si", 0.7906, 0.1296, 0.9015], ["Si", 0.3388, 0.6213, 0.3306], ["O", 0.8874, 0.8136, 0.4457], ["N", 0.7747, 0.5336, 0.9293], ["O", 0.6133, 0.1964, 0.3943], ["N", 0.4659, 0.9851, 0.5019], ["Si", 0.16, 0.2675, 0.1907], ["O", 0.0339, 0.102, 0.4659], ["Si", 0.2343, 0.8291, 0.4028], ["Si", 0.7349, 0.961, 0.6313], ["Zr", 0.0891, 0.346, 0.9647], ["Si", 0.6256, 0.2523, 0.0393], ["N", 0.9857, 0.6591, 0.2963], ["O", 0.7035, 0.0234, 0.9017], ["O", 0.3754, 0.5116, 0.9795], ["O", 0.5322, 0.6231, 0.8487], ["Si", 0.9646, 0.2308, 0.767], ["O", 0.2413, 0.3325, 0.0874], ["O", 0.9291, 0.3533, 0.8335], ["Zr", 0.7719, 0.7181, 0.3102], ["Zr", 0.9858, 0.4934, 0.5904], ["O", 0.7996, 0.0272, 0.522]]}, "structure_after_r2scan": {"lattice_angstrom": [[11.531, 0.216, 0.175], [0.216, 11.361, 0.017], [0.175, 0.017, 11.523]], "sites_fractional": [["Si", 0.403, 0.0335, 0.3798], ["O", 0.2949, 0.5486, 0.4365], ["O", 0.7125, 0.2514, 0.1506], ["Si", 0.722, 0.5447, 0.5485], ["O", 0.2333, 0.1514, 0.2169], ["O", 0.8707, 0.295, 0.2945], ["O", 0.2223, 0.0202, 0.9858], ["Zr", 0.284, 0.4217, 0.5511], ["O", 0.2782, 0.9661, 0.3532], ["O", 0.0176, 0.0522, 0.2481], ["O", 0.6206, 0.8854, 0.0678], ["O", 0.1185, 0.3663, 0.2826], ["O", 0.3981, 0.1504, 0.7418], ["O", 0.0621, 0.1842, 0.8636], ["Zr", 0.9446, 0.9996, 0.4012], ["Si", 0.1074, 0.1886, 0.5665], ["O", 0.2261, 0.3162, 0.8357], ["O", 0.4977, 0.9513, 0.8917], ["Si", 0.5638, 0.6743, 0.7164], ["Zr", 0.5075, 0.7898, 0.4905], ["O", 0.9296, 0.6599, 0.7605], ["Si", 0.5983, 0.9902, 0.9772], ["Zr", 0.7423, 0.4137, 0.8106], ["O", 0.1271, 0.4532, 0.6609], ["Zr", 0.5165, 0.8185, 0.1953], ["O", 0.503, 0.3551, 0.2798], ["O", 0.5649, 0.1142, 0.0423], ["O", 0.0226, 0.6754, 0.5345], ["O", 0.7993, 0.0501, 0.2988], ["Zr", 0.967, 0.4643, 0.2899], ["Zr", 0.8902, 0.1536, 0.1787], ["O", 0.962, 0.4631, 0.456], ["O", 0.3464, 0.5491, 0.2123], ["O", 0.3866, 0.1756, 0.3845], ["Si", 0.0007, 0.75, 0.1676], ["Si", 0.8242, 0.7566, 0.7826], ["N", 0.5764, 0.5815, 0.5982], ["Zr", 0.3888, 0.4102, 0.1201], ["O", 0.3033, 0.7189, 0.8904], ["N", 0.8026, 0.4962, 0.6592], ["O", 0.9704, 0.4533, 0.0641], ["Zr", 0.3405, 0.8799, 0.9421], ["Si", 0.5591, 0.4205, 0.5901], ["O", 0.6014, 0.3735, 0.7135], ["O", 0.6692, 0.8643, 0.542], ["Si", 0.4874, 0.2705, 0.397], ["Si", 0.4079, 0.6326, 0.9307], ["Zr", 0.2397, 0.121, 0.8116], ["Zr", 0.466, 0.0001, 0.6941], ["O", 0.3246, 0.8025, 0.5095], ["Si", 0.2047, 0.4505, 0.7824], ["N", 0.1077, 0.506, 0.8818], ["O", 0.3095, 0.9509, 0.7831], ["Zr", 0.9544, 0.588, 0.9434], ["Zr", 0.6564, 0.9983, 0.3991], ["Si", 0.0037, 0.7402, 0.4142], ["O", 0.6722, 0.4221, 0.484], ["Zr", 0.6724, 0.6843, 0.9866], ["O", 0.7806, 0.5081, 0.2696], ["N", 0.4553, 0.3533, 0.5197], ["O", 0.1954, 0.282, 0.5128], ["O", 0.4926, 0.7919, 0.6764], ["O", 0.6483, 0.6772, 0.16], ["O", 0.5342, 0.3472, 0.0384], ["O", 0.8214, 0.7645, 0.9243], ["O", 0.86, 0.1341, 0.7789], ["N", 0.6314, 0.8297, 0.3351], ["O", 0.2423, 0.7369, 0.3125], ["O", 0.638, 0.0262, 0.6942], ["O", 0.0346, 0.6872, 0.0464], ["O", 0.873, 0.1084, 0.0139], ["O", 0.0003, 0.2559, 0.6423], ["Zr", 0.196, 0.9893, 0.1614], ["O", 0.4946, 0.9966, 0.2741], ["O", 0.1716, 0.1045, 0.6602], ["Zr", 0.7059, 0.3549, 0.3037], ["O", 0.0945, 0.8567, 0.4283], ["O", 0.0447, 0.2333, 0.1149], ["O", 0.7087, 0.2398, 0.9208], ["O", 0.0915, 0.8549, 0.1725], ["O", 0.48, 0.7171, 0.0177], ["O", 0.7693, 0.6403, 0.4619], ["O", 0.833, 0.8758, 0.7054], ["O", 0.6884, 0.7163, 0.7652], ["O", 0.3506, 0.8907, 0.1251], ["O", 0.8624, 0.7866, 0.1678], ["O", 0.324, 0.4846, 0.7125], ["O", 0.4571, 0.6958, 0.3389], ["Si", 0.7943, 0.1171, 0.9029], ["Si", 0.3346, 0.6266, 0.3274], ["O", 0.8884, 0.8276, 0.4017], ["N", 0.7555, 0.535, 0.9362], ["O", 0.616, 0.2015, 0.3956], ["N", 0.4746, 0.9812, 0.4987], ["Si", 0.1573, 0.2672, 0.1903], ["O", 0.0464, 0.1083, 0.475], ["Si", 0.2366, 0.8391, 0.4114], ["Si", 0.7392, 0.9496, 0.627], ["Zr", 0.0806, 0.3461, 0.9661], ["Si", 0.6259, 0.2409, 0.0428], ["N", 0.0023, 0.6555, 0.2905], ["O", 0.7159, 0.0046, 0.9012], ["O", 0.3722, 0.509, 0.9816], ["O", 0.5134, 0.61, 0.8322], ["Si", 0.9638, 0.2273, 0.774], ["O", 0.2328, 0.336, 0.0854], ["O", 0.9146, 0.3497, 0.8362], ["Zr", 0.7673, 0.7054, 0.2916], ["Zr", 0.974, 0.5313, 0.615], ["O", 0.8008, 0.0286, 0.5241]]}, "run_times": ["r²SCAN and HSE06 on the channel's crystal in our DFT code (8 atoms): 8 s on 16 vCPUs (Intel Xeon).", "melt, quench and vibrations of the glass with PET-MAD, 6 runs (110 atoms): 989 to 2,189 s each on 4 vCPUs (AMD EPYC, Intel Xeon).", "r²SCAN relaxation of the glass in our DFT code, 6 runs (110 atoms): 156 to 483 s each on 16 vCPUs (AMD EPYC).", "levels of the glass in our DFT code, once with HSE06 and twice with dielectric-dependent PBE0, 6 runs (110 atoms): 229 to 581 s each on 16 vCPUs (AMD EPYC, Intel Xeon).", "melt and quench of the insulator on the channel with PET-MAD, 10 runs (284 atoms): 714 to 1,800 s each on 16 vCPUs (AMD EPYC, Intel Xeon).", "r²SCAN relaxation of the stack in our DFT code, 10 runs (380 atoms): 240 to 315 s each on 16 vCPUs (AMD EPYC)."]}